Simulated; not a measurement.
{"formula": "GdPb3", "space_group": "Pm-3m", "property": "electric field gradients and quadrupole couplings", "method": {"name": "r²SCAN", "program": "dft", "known_error": "In our tests on 74 crystals, none a known magnet or with a U, 83 quadrupole couplings lay typically 10% from the measured ones, but small ones can be far off, and in four salts with nearly degenerate d orbitals Fe's Mössbauer splittings were mostly 1.6 to 3 times too large."}, "notes": ["The gradients are for atoms at rest. Vzz is the tensor's principal value of largest size.", "Spin–orbit coupling is left out, which can move the gradients at and beside Gd and Pb. In our tests it moved some heavy elements' by next to nothing, and Bi's in Bi₂Se₃ by over half.", "We haven't compared a gradient at Pb with measurement, so the known error doesn't cover it.", "The gradients are those of the magnetic state, whose order, uneven filling of the orbitals or slight distortion can give a site a gradient or an asymmetry that the structure's symmetry forbids. Where it makes a site's atoms differ, the largest is given.", "The remaining notes are on the crystal's structure and ground state.", "r²SCAN can choose the wrong magnetic order in a metal."], "caution": "Some of these results are doubtful; see the notes after them.", "values": {"sites": {"Gd": {"Vzz_1e21_V_per_m2": null}, "Pb": {"Vzz_1e21_V_per_m2": 37.3, "asymmetry": 0.0, "Vzz_axis": "along ⟨100⟩"}}}, "structure": {"cell": {"a": 4.866}, "sites": [["Gd", "1a", 0, 0, 0], ["Pb", "3c", 0, 0.5, 0.5]], "relaxed_in": "r²SCAN", "starting_structure": "a measured one from the Crystallography Open Database"}, "ground_state": {"method": "r²SCAN", "program": "dft", "energy_above_hull_meV_per_atom": 3, "magnetic_order": "antiferromagnetic"}, "notes_on_the_results": {"notes": ["In 10²¹ V/m², Vzz comes out as +0.02 (asymmetry 0.00) at Gd. That isn't given as a value, since it changes much with the k-points.", "Among the atoms of Pb, Vzz lies along 3 different directions.", "By Löwdin's projections, Pb's p orbital along the axis of Vzz holds 0.68 electrons, and the two across it 0.89 each on average. These counts move charge from anions to cations, so they compare only between sites with like neighbours, and to about 0.03 electron. In our tests such counts followed large changes of a gradient, but not always those of about 10%."]}, "run_times": {"this_property": ["r²SCAN single point with electric field gradients, 2 runs (8 atoms, spin-polarised): 26 s (800 k-points) and 30 s (1,764 k-points) on 16 vCPUs (AMD EPYC).", "r²SCAN single point (8 atoms, 1,024 k-points, spin-polarised): 36 s on 16 vCPUs (AMD EPYC).", "Together these used 25 vCPU-minutes."]}}